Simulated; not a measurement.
{"formula": "AgMnIn2Te4", "space_group": "Fmm2", "property": "relaxed structure and formation energy", "method": {"name": "r²SCAN+rVV10", "program": "dft", "known_error": "On compounds with a large volume per atom in our tests, it missed measured formation enthalpies by 0.06 eV per atom and volumes by 1.7% on average. Its competing phases and elements may have used any of our builds. Put on one zero, their energies agreed within 0.13 meV per atom in nine of ten, but about one magnetic run in fifty ended in another state."}, "notes": ["A learned potential took the relaxation's first steps, and DFT finished it. No distortion of lower symmetry was looked for, except any that an order of spins or orbitals brings, so the crystal may be unstable against one.", "The values with spin–orbit coupling rest on a further run, with no atom moved and the spins started along c. All the others leave it out.", "The hull is built from a list of measured and predicted phases of these elements, in the same method. Most of those were relaxed by a learned potential and then loosely by DFT, which in a few left the potential's cell as it was.", "In our tests the cohesive energies of 22 transition metals missed by 0.4 eV per atom on average, and a compound carries its elements' errors in proportion.", "The states at the Fermi level are averaged over about 0.1 eV.", "A label such as Te1 counts that element's sites, in the structure's order.", "Our list of phases has no other structure of this formula, so none was compared.", "r²SCAN+rVV10 can give a metal moments that are too large, or that the real one lacks, and can choose the wrong order."], "values": {"formation_energy_eV_per_atom": -0.323, "energy_above_hull_meV_per_atom": 91, "cohesive_energy_eV_per_atom": 3.07, "band_gap_eV": 0.0, "states_at_fermi_level_per_eV_per_atom": 0.24, "unenhanced_sommerfeld_coefficient_mJ_per_K2_per_mol_of_atoms": 0.56, "density_g_per_cm3": 5.59, "volume_Å3_per_atom": 33.52, "magnetic_order": "ferromagnetic", "kind_of_order_is_decided_in_this_method": true, "net_moment_μB_per_formula_unit": 4.7, "formation_energy_with_spin_orbit_eV_per_atom": -0.316, "band_gap_with_spin_orbit_eV": 0.0, "states_at_fermi_level_with_spin_orbit_per_eV_per_atom": 0.25, "dimensions_of_bonding": 3, "is_polar": true, "nearest_neighbours_Å": {"Mn–Te": 2.71, "Ag–Te": 2.79, "In–Te": 2.85}, "neighbours": {"Ag": "4 Te (2 at 2.79 and 2 at 2.83 Å) [AgTe₄ tetrahedron, angles 104 to 130°]", "Mn": "4 Te (2 at 2.71 and 2 at 2.74 Å) [MnTe₄ tetrahedron, angles 105 to 127°]", "In": "4 Te (2 at 2.85 and 2 at 2.87 Å) [InTe₄ tetrahedron, angles 103 to 123°]", "Te1": "1 Mn at 2.74 Å, 1 Ag at 2.83 Å and 2 In at 2.87 Å", "Te2": "1 Mn at 2.71 Å, 1 Ag at 2.79 Å and 2 In at 2.85 Å"}, "lowest_mixture_of_other_formulas": [{"formula": "AgInTe2", "space_group": "I-42d", "share_of_atoms": 0.5, "formation_energy_eV_per_atom": -0.325, "structure_is_from": "the Materials Project"}, {"formula": "InTe", "space_group": "R3m", "share_of_atoms": 0.25, "formation_energy_eV_per_atom": -0.439, "structure_is_by_analogy": true}, {"formula": "MnTe", "space_group": "P4/nmm", "share_of_atoms": 0.25, "formation_energy_eV_per_atom": -0.568, "structure_is_from": "our own calculations"}], "energy_above_that_mixture_meV_per_atom": 91}, "structure": {"cell": {"a": 8.986, "b": 10.035, "c": 11.894}, "sites": [["Ag", "4a", 0, 0, 0], ["Mn", "4a", 0, 0, 0.4969], ["In", "8b", 0.25, 0.25, 0.2507], ["Te", "8c", 0, 0.2443, 0.6002], ["Te", "8d", 0.246, 0, 0.3645]], "relaxed_in": "r²SCAN+rVV10", "before_relaxation": {"source": "a calculated one from the Alexandria database", "space_group": "I-42m", "cell": {"a": 6.621, "c": 12.78}, "sites": [["Ag", "2a", 0, 0, 0], ["Mn", "2b", 0, 0, 0.5], ["In", "4d", 0, 0.5, 0.25], ["Te", "8i", 0.2414, 0.2414, 0.3863]]}}, "notes_on_the_results": {"notes": ["The crystal's relaxation began in space group I-42m with 8 atoms in the primitive cell, and didn't keep that symmetry.", "Through its 4 Te, Ag shares corners with 4 Mn and 8 In. Through its 4 Te, Mn shares corners with 4 Ag and 8 In. Through its 4 Te, In shares corners with 4 Ag, 4 Mn and 4 In (In–Te–In 103 to 123°).", "The formation energy is relative to fcc Ag, antiferromagnetic δ-Mn (lower in r²SCAN+rVV10 than its usual form), fcc In and trigonal Te.", "The MnTe in the mixture lies 12 meV per atom below its usual form, which is in space group P6_3/mmc (COD 1537607).", "The starting structure's symmetry leaves electrons in a partly filled degenerate level, so strains that split it were tried too, and led to this state.", "Its electrons could fill whole bands, but these overlap the next by at least 1.55 eV."]}, "run_times": {"relaxation_and_ground_state": ["The learned potential PET-OMat, first guess at the structure, which DFT may not use (8 atoms): 10 s on 4 vCPUs (AMD EPYC).", "r²SCAN+rVV10 single point, 9 runs (8 atoms, spin-polarised): from 15 s (32 k-points) to 32 s (128 k-points, light settings) on 4 vCPUs (AMD EPYC), summing to 3.3 min.", "r²SCAN+rVV10 single point, 17 runs (spin-polarised): from 11 s (8 atoms, 256 k-points, light settings) to 3.5 min (16 atoms, 256 k-points) on 16 vCPUs (AMD EPYC), summing to 15 min.", "r²SCAN+rVV10 relaxation, 6 runs (spin-polarised): from 16 s (8 atoms, 147 k-points, 4 steps) to 5.0 min (32 atoms, 48 k-points, 7 steps) on 16 vCPUs (AMD EPYC), summing to 9.6 min.", "r²SCAN+rVV10 single point with band energies (8 atoms, 384 k-points, bands at 148 k-points, spin-polarised): 53 s on 16 vCPUs (AMD EPYC).", "r²SCAN+rVV10 single point with density of states (8 atoms, 75 k-points, 600-point k-mesh for the density of states, spin-polarised): 28 s on 16 vCPUs (AMD EPYC).", "r²SCAN+rVV10+SOC single point with density of states (8 atoms, 75 k-points, 600-point k-mesh for the density of states): 3.7 min on 16 vCPUs (AMD EPYC).", "Together these used 8.1 vCPU-hours."]}}